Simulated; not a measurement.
{"formula": "CsHoS2", "space_group": "R-3m", "property": "phonon spectrum", "method": {"name": "harmonic phonons by finite displacements in r²SCAN+rVV10", "program": "Our DFT code for the forces and phonopy 4.13 for the interpolation, with our own scripts for the force constants and sums", "known_error": "In our tests of r²SCAN on insulators without moments, the highest optical frequency at Γ, without any longitudinal shift, was typically 1.3% from the measured one (91 crystals) and the entropy at 298 K 1.2% (62), with nine in ten within about 6 and 4%, but one soft polar mode was 30% too low."}, "notes": ["The force constants are from frozen waves at 8 distinct wavevectors, on a superlattice that is at least 16 Å across.", "The LO–TO splitting is from Born charges and ε∞ found by perturbation theory in our DFT code with r²SCAN.", "The optical frequencies at Γ are without the shift of the longitudinal modes.", "The sums over the modes are given whether or not the crystal survives to each temperature, and leave out anharmonicity and thermal expansion.", "The sums also lack the part of the 4f electrons that are held in the core.", "An instability between the calculated wavevectors could be missed, as could a weak one to a uniform strain.", "The Debye temperature is that of a Debye spectrum with the same mean frequency, and can lie far from the usual one, which rests on the sound waves.", "The dispersion's lines are in the reciprocal axes of the conventional cell, and run from Γ up to the wave that doubles the primitive cell. A point with * is interpolated, which is least sure for the lowest branches, and can make a real mode imaginary. At ζ = 0 the longitudinal modes have their shift for that direction.", "Wavevectors q are in the reciprocal axes of the conventional cell.", "Our tests of these vibrations against measurement had no crystal with a partly filled 4f shell in the core.", "The remaining notes are on the crystal's structure and ground state.", "Ho is calculated as trivalent, with its 4f electrons held in the core, so their moment and levels are left out. Its PAW file is pslibrary's, regenerated with an added f projector that was set by agreement with VASP.", "The gap in r²SCAN+rVV10 is usually too narrow, but the 4f levels that are left out, above all Pr's and Tb's, can really lie inside a wide gap, and make the real one narrower still."], "values": {"has_imaginary_modes": false, "highest_frequency_cm-1": 295, "optical_frequencies_at_gamma_cm-1": [59, 59, 108, 175, 175, 217, 217, 238, 283], "highest_longitudinal_frequency_at_gamma_cm-1": 295, "frequencies_at_zone_boundary_cm-1": {"q = (0, 0, 3/2)": [38, 38, 47, 47, 76, 93, 176, 176, 216, 216, 286, 292], "q = (0, 1/2, 1)": [53, 63, 72, 81, 88, 141, 201, 210, 214, 223, 242, 280], "q = (1/2, 0, 1/2)": [54, 70, 77, 81, 83, 138, 202, 209, 218, 224, 244, 277]}, "dispersion_cm-1": {"(ζ, 0, 0)": {"ζ = 0": [0, 0, 0, 59, 59, 108, 175, 217, 217, 238, 283, 285], "ζ = 3/8*": [53, 66, 74, 76, 88, 127, 197, 210, 212, 234, 246, 280], "ζ = 3/4": [43, 45, 68, 69, 91, 108, 189, 205, 214, 239, 255, 281], "ζ = 9/8*": [40, 45, 51, 62, 67, 97, 180, 212, 215, 216, 278, 286], "ζ = 3/2": [53, 63, 72, 81, 88, 141, 201, 210, 214, 223, 242, 280]}, "(ζ, ζ, 0)": {"ζ = 0": [0, 0, 0, 59, 59, 108, 175, 217, 217, 238, 283, 285], "ζ = 1/6*": [45, 60, 69, 75, 97, 107, 196, 205, 217, 241, 251, 281], "ζ = 1/4": [58, 68, 71, 83, 101, 128, 205, 209, 222, 235, 241, 273], "ζ = 1/3*": [68, 68, 69, 83, 121, 122, 209, 212, 215, 240, 242, 270], "ζ = 1/2": [53, 63, 72, 81, 88, 141, 201, 210, 214, 223, 242, 280]}, "(0, 0, ζ)": {"ζ = 0": [0, 0, 0, 59, 59, 124, 175, 175, 217, 217, 283, 295], "ζ = 3/8*": [12, 12, 22, 58, 58, 121, 175, 175, 217, 217, 283, 295], "ζ = 3/4*": [23, 23, 44, 55, 55, 114, 176, 176, 216, 216, 284, 294], "ζ = 9/8*": [33, 33, 51, 51, 63, 102, 176, 176, 216, 216, 286, 293], "ζ = 3/2": [38, 38, 47, 47, 76, 93, 176, 176, 216, 216, 286, 292]}}, "density_of_states": {"bin_width_cm-1": 20, "percent_of_modes": [0, 1, 11, 18, 11, 4, 5, 0, 0, 4, 20, 8, 7, 6, 4]}, "mean_frequency_cm-1": 154, "mean_frequency_by_element_cm-1": {"Cs": 67, "Ho": 106, "S": 222}, "debye_temperature_of_the_mean_frequency_K": 296, "widest_gap_cm-1": 34, "branch_groups": [{"branches": 6, "range_cm-1": [0, 141], "kinetic_energy_percent": {"Cs": 50, "Ho": 44}}, {"branches": 6, "range_cm-1": [175, 295], "kinetic_energy_percent": {"S": 94}}], "zero_point_energy_meV_per_atom": 28.7, "vibrational_free_energy_meV_per_atom": {"50 K": 28, "100 K": 22, "200 K": 0, "298 K": -34, "600 K": -180, "1000 K": -433}, "vibrational_entropy_J_per_K_mol_atoms": {"50 K": 5.7, "100 K": 14.6, "200 K": 28.2, "298 K": 37.3, "600 K": 54.2, "1000 K": 66.9}, "isochoric_heat_capacity_J_per_K_mol_atoms": {"50 K": 9.2, "100 K": 16.6, "200 K": 22.1, "298 K": 23.6, "600 K": 24.6, "1000 K": 24.8}, "isochoric_specific_heat_at_298_K_J_per_g_K": 0.26, "mean_on_site_force_constant_N_per_m": {"Cs": 38, "Ho": 134, "S": 97}, "rms_displacement_along_one_axis_at_298_K_Å": {"Cs": 0.123, "Ho": 0.085, "S": 0.091}, "rms_displacement_along_one_axis_at_0_K_Å": {"Cs": 0.045, "Ho": 0.034, "S": 0.051}, "rms_displacement_by_axis_at_298_K_Å": {"Cs": {"c": 0.112, "perpendicular to c": 0.128}, "Ho": {"c": 0.09, "perpendicular to c": 0.082}, "S": {"c": 0.091, "perpendicular to c": 0.091}}}, "structure": {"cell": {"a": 4.032, "c": 24.042}, "sites": [["Cs", "3a", 0, 0, 0], ["Ho", "3b", 0, 0, 0.5], ["S", "6c", 0, 0, 0.2274]], "relaxed_in": "r²SCAN+rVV10", "starting_structure": "a calculated one from the Materials Project"}, "ground_state": {"method": "r²SCAN+rVV10", "program": "our DFT code", "energy_above_hull_meV_per_atom": 0, "magnetic_order_without_4f_moments": "none"}, "notes_on_the_results": {"notes": ["The zone's boundary is listed only where a wave doubles the cell. The softest mode there has 79% of its kinetic energy on Ho and 21% on S, and moves the atoms mostly perpendicular to c. Ho moves furthest."]}, "run_times": {"this_property": ["Our DFT code, r²SCAN+rVV10 single point, 7 runs (4 atoms, 256 k-points): 8 to 24 s each on 4 vCPUs (AMD EPYC), summing to 1.9 min.", "Our DFT code, r²SCAN+rVV10 single point, 27 runs: from 9 s (8 atoms, 128 k-points) to 31 s (16 atoms, 64 k-points) on 16 vCPUs (AMD EPYC), summing to 6.9 min.", "Our DFT code, r²SCAN DFPT permittivity and Born charges with their ground state (4 atoms, 100 k-points, 240-point k-mesh for the field's response in a reduced basis, 1,400-point k-mesh for the sum of the electric susceptibility): 1.8 min on 4 vCPUs (AMD EPYC).", "phonopy, phonon spectrum and thermal properties from given force constants (4 atoms): 2 s on 4 vCPUs (AMD EPYC).", "phonopy, phonon density of states from given force constants (4 atoms): 2 s on 4 vCPUs (AMD EPYC).", "phonopy, phonon dispersion from given force constants (4 atoms): 2 s on 4 vCPUs (AMD EPYC).", "Together these used 2.1 vCPU-hours."]}}